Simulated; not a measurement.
{"formula": "Ti4O7", "space_group": "P-1", "property": "relaxed structure and ground state", "method": {"name": "PBE", "program": "VASP 6.6.1", "in_general": "The crystal is relaxed with density functional theory in VASP, a plane-wave PAW code, using PBE, a GGA functional, with spin. DFT starts from a learned potential's guess (PET-MAD or PET-OMat) where that lies near the starting structure, and from the starting structure too where the guess goes far. A few collinear magnetic orders are tried wherever a moment survives, and the relaxation keeps the starting symmetry unless such an order lowers it. All this is at 0 K, for perfectly ordered crystals, without zero-point energy, spin–orbit coupling, a Hubbard U or long-range dispersion forces. VASP gives the energies, forces and stresses, and our own optimiser moves the atoms and the cell, with the stress corrected for the finite cutoff.", "caveats": ["The ground state's runs didn't search the filling of the open d or f shell, so a state of lower energy, perhaps with a gap, may have been missed."]}, "values": {"volume_Å3_per_atom": 10.74, "density_g_per_cm3": 4.26, "formation_energy_eV_per_atom": -2.978, "band_gap_eV": 0.0, "magnetic_order": "ferromagnetic", "net_spin_moment_μB_per_formula_unit": 0.88, "largest_atomic_spin_moment_μB": 0.28}, "structure": {"cell": {"a": 5.625, "b": 6.947, "c": 7.17, "alpha": 64.19, "beta": 71.05, "gamma": 75.07}, "sites": [["Ti", "2i", 0.184, 0.0957, 0.2644], ["Ti", "2i", 0.1869, 0.0963, 0.7616], ["Ti", "2i", 0.2829, 0.6227, 0.5922], ["Ti", "2i", 0.2857, 0.6323, 0.0834], ["O", "2i", 0.0257, 0.1725, 0.519], ["O", "2i", 0.0855, 0.3849, 0.7632], ["O", "2i", 0.1722, 0.7773, 0.7982], ["O", "2i", 0.205, 0.9474, 0.0667], ["O", "2i", 0.3532, 0.3358, 0.0886], ["O", "2i", 0.3925, 0.5347, 0.3457], ["O", "2i", 0.4656, 0.8962, 0.3703]], "relaxed_in": "PBE", "starting_structure": "a measured one from the Crystallography Open Database", "before_relaxation": {"space_group": "P-1", "cell": {"a": 5.594, "b": 6.913, "c": 7.13, "alpha": 64.09, "beta": 70.98, "gamma": 75.32}, "sites": [["Ti", "2i", 0.1813, 0.0987, 0.2582], ["Ti", "2i", 0.1875, 0.1005, 0.7573], ["Ti", "2i", 0.2826, 0.6281, 0.5915], ["Ti", "2i", 0.2828, 0.6319, 0.0892], ["O", "2i", 0.0271, 0.1692, 0.5218], ["O", "2i", 0.0862, 0.3862, 0.7631], ["O", "2i", 0.1762, 0.7792, 0.8001], ["O", "2i", 0.2091, 0.9468, 0.0622], ["O", "2i", 0.3536, 0.3404, 0.083], ["O", "2i", 0.3915, 0.5318, 0.3456], ["O", "2i", 0.4602, 0.8956, 0.373]]}}, "measured": ["Measured at an unlisted temperature: a = 5.594 Å, b = 6.913 Å, c = 7.130 Å, α = 64.09°, β = 70.98° and γ = 75.32° (Hodeau and Marezio, Journal of Solid State Chemistry, 1979; COD 1008049). The relaxed volume is 1.7% larger. In the measured cell, the relaxed fractional coordinates put every atom within 0.05 Å of its measured place."], "notes_on_the_results": {"notes": ["Relaxed Ti₄O₇: space group P-1, 22 atoms in the primitive cell, 10.74 Å³ per atom, 4.26 g/cm³", "Neighbours: Ti1, Ti2, Ti3 and Ti4 have 6 O at 1.87 to 2.17 Å [TiO₆ octahedron, uneven bonds, angles 77 to 105°]. O1, O3 and O4 have 4 Ti at 1.99 to 2.17 Å. O2, O5, O6 and O7 have 3 Ti at 1.87 to 2.12 Å. The shortest Ti–Ti distance is 2.84 Å.", "Formation energy: −2.978 eV per atom, from hcp Ti (space group P6_3/mmc) and O₂ molecules.", "Magnetism: undecided, since the lowest states are too close to rank with confidence. One has opposed spins and no net moment, and the results here are for another, which is ferromagnetic, with a net moment of 0.88 μB per formula unit (μ₀M = 0.086 T). The moments within atomic spheres, whose radii are about 0.4 of each atom's shortest bond and so grow with it, are Ti1 0.06, Ti2 0.06, Ti3 0.20, Ti4 0.28 μB.", "No state is clearly lower than this one, of those found from nine collinear starts. On the structure relaxed from parallel spins, rougher runs with fewer k-points give the states these energies in meV per magnetic atom, by the share of Ti4–Ti4 pairs that are opposed: all at 5.16 Å, −1.0; parallel, 0; parallel (0.3 μB on only half of the Ti), +6.1; no moments, +15.8. With the full k-points, and relaxed only where that promised a gain, the best other state lies 1.3 meV per magnetic atom lower. That is within these runs' error, and here parallel spins are shown. The atoms that count as magnetic here are half of the Ti.", "Band gap (PBE): none, so it is a metal. The density of states at the Fermi level, averaged over about 0.1 eV, is 0.42 per eV per atom. Its spin polarisation is 32%, in favour of the majority spin."]}, "run_times": {"this_calculation": ["The learned potential PET-MAD, first guess at the structure, which DFT may not use (22 atoms): 12 s on 4 vCPUs (AMD EPYC).", "VASP, PBE single point, 15 runs: from 94 s (22 atoms, 60 k-points, light settings) to 82 min (44 atoms, 120 k-points, spin-polarised) on 32 vCPUs, summing to 2.9 h.", "The learned potential PET-OMat, finite-difference Hessian to precondition DFT's relaxation, 2 runs (22 atoms): 15 s each on 4 vCPUs (AMD EPYC).", "VASP, PBE relaxation, 2 runs (22 atoms, 100 k-points, 4 steps): 8.8 min and 22 min (spin-polarised) on 32 vCPUs.", "VASP, PBE single point with band energies (22 atoms, 240 k-points, bands at 294 k-points, spin-polarised): 45 min on 32 vCPUs (AMD EPYC).", "Together these used 134 vCPU-hours."]}}